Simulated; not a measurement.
{"formula": "Ba3Sc2O6", "space_group": "I4/mmm", "property": "vacancy", "of": {"defect": "O vacancy", "site": ["O", "8g", 0, 0.5, 0.0856], "charge": 0}, "method": {"name": "r²SCAN supercell, relaxed in a fixed cell", "program": "dft", "known_error": "In 25 pure metals the vacancy's energy was 0.3 eV from the measured one on average and up to 1.1 eV off, and O's in twelve oxides 0.8 eV and up to 1.9; no alloy or metallic compound was checked, and of magnetic compounds only two oxides, whose O vacancies were 0.3 and 0.9 eV too high."}, "notes": ["It is in a supercell of 99 atoms that repeats every 12.4 Å.", "In the compound the chemical potential of O is at most its element's, and wherever it is lower, the vacancy costs less by as much.", "This functional tends to spread electrons that may really be localised, with a distortion and a deep level, and no starting structure was made to localise a single one.", "Only the neutral defect was calculated, though in a crystal with a gap a charged one may cost less.", "An element's sites are numbered in the order in which the structure lists them.", "The remaining notes are on the crystal's structure and ground state.", "The gap in r²SCAN is typically 20 to 30% too narrow, by our tests."], "structure": {"cell": {"a": 4.149, "c": 21.417}, "sites": [["Ba", "2a", 0, 0, 0], ["Ba", "4e", 0, 0, 0.1817], ["Sc", "4e", 0, 0, 0.3971], ["O", "4e", 0, 0, 0.3058], ["O", "8g", 0, 0.5, 0.0856]], "relaxed_in": "r²SCAN", "starting_structure": "a calculated one, made by putting other elements into a structure from the Materials Project or the Crystallography Open Database and relaxing it with the learned potential PET-OMat"}, "values": {"formation_energy_with_its_atom_put_in_its_element_eV": 6.11, "the_same_with_no_atom_moved_eV": 6.84, "element_as": "O₂ molecules", "change_of_net_moment_muB": null}, "ground_state": {"method": "r²SCAN", "program": "dft", "energy_above_hull_meV_per_atom": 0, "magnetic_order": "none"}, "notes_on_the_results": {"notes": ["Of the sites that DFT relaxed, the cheapest is O2.", "Relaxing moves the nearest atoms: 2 Sc by 0.13 Å outwards.", "It has a moment of 1.24 μB. This cell's electrons don't divide between the spins in whole numbers, as a lone defect's would, so its moment is unsure. The crystal's gap in r²SCAN is 2.41 eV, and the vacancy leaves 1.0 electrons in it, about 1.9 eV above the valence band, and 1.0 electrons in the conduction band or near it. Electrons or holes crowd the band of so small a cell, and an estimate of that, 0.08 eV, has been taken off the energy. Even so, the vacancy's energy can lie 0.5 eV from a lone one's.", "A learned potential (PET-OMat) gave DFT its first guesses, and found no other low minimum by pushing the atoms around this vacancy. Also relaxed: O1, 0.04 eV higher (its largest move is Sc's 0.20 Å and its highest filled level lies about 1.9 eV above the valence band)."]}, "run_times": {"this_property": ["The learned potential PET-OMat, relaxations of a supercell with a vacancy (98 atoms, 2 defect positions): 37 s on 16 vCPUs (AMD EPYC).", "r²SCAN relaxation in a fixed cell, 5 runs (9 k-points): from 51 s (99 atoms, 5 steps) to 2.3 min (98 atoms, spin-polarised, 9 steps) on 16 vCPUs, summing to 7.6 min.", "r²SCAN single point, 9 runs (98 atoms, spin-polarised): from 65 s to 95 s (both of those: 9 k-points) on 16 vCPUs (AMD EPYC), summing to 12 min.", "r²SCAN single point, 2 runs (11 atoms): 7 s (81 k-points) and 8 s (144 k-points) on 4 vCPUs (AMD EPYC).", "Together these used 5.5 vCPU-hours.", "Its runs, timed or not, include those on the perfect crystal, but not any shared ones behind its element's energy."]}}